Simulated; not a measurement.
{"formula": "LaCuOTe", "space_group": "P4/nmm", "property": "an insulator's quasiparticle gap, as photoemission measures it", "method": {"name": "G₀W₀, starting from the crystal as relaxed in r²SCAN", "program": "dft", "settings": {"start": "HSE06"}, "as_run": ["G₀W₀ from HSE06, by the DFT code, on the structure that r²SCAN relaxed in the DFT code, with the screening's full dependence on frequency and without spin–orbit coupling or phonons. G₀W₀'s gap includes the effect of the self-energy's off-diagonal terms."], "by_quantity": ["band gap, least direct gap: G₀W₀ from HSE06"], "in_general": "One step of many-body perturbation theory corrects a starting functional's band edges for screened exchange and correlation. Excitons, phonons and spin–orbit coupling, which usually lower absorption edges, are left out. Started from r²SCAN it averaged 0.1 eV above 24 simple solids' measured gaps, and started from HSE06 0.3, scattering by 0.2. Those tests extrapolated the basis, where this calculation takes the DFT code's correction for it, and their errors needn't hold where compact d or f levels form a band edge. None of these tests had the self-energy's off-diagonal terms. The DFT code calculates the quasiparticle levels. Our own scripts extrapolate them in k-points, apply the DFT code's correction for the incomplete basis and the effect of its off-diagonal terms, interpolate the corrections onto the crystal's denser bands, and for heavy atoms may estimate spin–orbit coupling from its effect in r²SCAN."}, "caution": "Some of these results are doubtful; see the notes after them.", "structure": {"origin_choice": 2, "cell": {"a": 4.178, "c": 9.376}, "sites": [["La", "2c", 0.25, 0.25, 0.3737], ["Cu", "2a", 0.75, 0.25, 0], ["O", "2b", 0.75, 0.25, 0.5], ["Te", "2c", 0.25, 0.25, 0.8266]], "relaxed_in": "r²SCAN", "starting_structure": "a calculated one from the Materials Project"}, "values": {"band_gap_by_G₀W₀_from_HSE06_in_eV": 2.74, "least_direct_gap_by_G₀W₀_from_HSE06_in_eV": 2.74, "excess_of_the_least_direct_gap_over_the_band_gap_by_G₀W₀_from_HSE06_in_eV": 0}, "notes_on_the_results": {"notes": ["G₀W₀ from HSE06, by the DFT code, on the structure that r²SCAN relaxed in the DFT code, with the screening's full dependence on frequency and without spin–orbit coupling or phonons. G₀W₀'s gap includes the effect of the self-energy's off-diagonal terms.", "Band gap by G₀W₀: 2.74 eV, direct, at Γ.", "In HSE06, G₀W₀'s two edge states lie 2.22 eV apart. With bare exact exchange in place of HSE06's exchange and correlation they would lie 8.8 eV apart, so screening and the bands' mixing together take back 6.1 eV. The quasiparticles' weights Z are 0.79 at the top and 0.81 at the bottom.", "Convergence: 75 k-points, with the screening and the empty bands cut off at 100 eV, give an unconverged 2.52 eV between the two states that form the edges once the basis is corrected, but before the bands mix. Extrapolating the mesh, from 50 and 75 points, changes that by 0.00 eV. The DFT code's own correction for the incomplete basis, taken from two further runs on that finer mesh, one without it and one with it and with the program's own choice of bands and screening cutoff, changes it by +0.26 eV. The self-energy's off-diagonal terms, which let the bands mix, are from one more run on that mesh, with more bands, and change the gap by −0.04 eV. The numerical error is about ±0.25 eV, mostly from the basis. That error's share from the basis isn't measured for this crystal, but is taken as 40% of the correction, and at least 0.25 eV. That of the mixing is taken as 1% of the gap.", "HSE06 can mix the empty f levels of La with the d levels, which the off-diagonal terms can undo. The weights Z, the gaps between the same states and any remark on the bands' order are for the states before they mix. The compact d and f levels of Cu and La converge very slowly with the basis in GW, so where they form a band edge, the gap rests on the DFT code's correction for that basis, and may be off by a few tenths of an eV. Spin–orbit coupling narrows r²SCAN's gap by 0.17 eV.", "The self-energy's off-diagonal terms, which G₀W₀ usually leaves out, are included here. They change its band gap by −0.04 eV, and that figure may be off by an amount that isn't measured for this crystal."], "on_the_method": {"caveats": ["HSE06 can mix the empty f levels of La with the d levels, which the off-diagonal terms can undo. The weights Z, the gaps between the same states and any remark on the bands' order are for the states before they mix. The compact d and f levels of Cu and La converge very slowly with the basis in GW, so where they form a band edge, the gap rests on the DFT code's correction for that basis, and may be off by a few tenths of an eV.", "The self-energy's off-diagonal terms, which G₀W₀ usually leaves out, are included here. They change its band gap by −0.04 eV, and that figure may be off by an amount that isn't measured for this crystal.", "The numerical error is about ±0.25 eV, mostly from the basis. That error's share from the basis isn't measured for this crystal, but is taken as 40% of the correction, and at least 0.25 eV. That of the mixing is taken as 1% of the gap."], "uncertainty_of_the_calculation": {"band gap": "0.25 eV"}}}, "run_times": {"this_calculation": ["G₀W₀@HSE06 quasiparticle energies with their ground state, 2 runs (8 atoms, 424 bands, 100 eV screening cutoff): 27 s (75 k-points) and 39 s (50 k-points) on 16 vCPUs (AMD EPYC).", "G₀W₀@HSE06 quasiparticle energies without the basis correction, with their ground state (8 atoms, 75 k-points, 424 bands, 100 eV screening cutoff): 86 s on 16 vCPUs (Intel Xeon).", "G₀W₀@HSE06 quasiparticle energies with the basis correction, with their ground state (8 atoms, 75 k-points, 304 bands, 100 eV screening cutoff): 2.8 min on 16 vCPUs (Intel Xeon).", "G₀W₀@HSE06 quasiparticle energies with the basis correction and off-diagonal terms, with their ground state (8 atoms, 75 k-points, 363 bands, 100 eV screening cutoff): 3.3 min on 16 vCPUs (Intel Xeon).", "r²SCAN single point with band energies (8 atoms, 64 k-points, bands at 16 k-points): 5 s on 4 vCPUs (AMD EPYC).", "r²SCAN+SOC single point with band energies (8 atoms, 64 k-points, with a search for the band edges over many further k-points): 13 s on 16 vCPUs (Intel Xeon).", "Together these used 2.4 vCPU-hours."]}}